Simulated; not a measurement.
{"formula": "C18H21N", "space_group": "P-1", "property": "Bader charges", "method": {"name": "r²SCAN+rVV10, with Bader's analysis of the density", "program": "our DFT code", "known_error": "In our tests on over 100 crystals, our DFT code's and VASP's mean charges of an element differed by 0.01 e in the median, and by about 0.3 e at most, in perchlorates, where our DFT code's match a calculation with all the electrons."}, "notes": ["Sites are numbered by element in the order of the structure's list, and are given only where an element's atoms differ by 0.05 e or more.", "A Bader charge is not an oxidation state: in a salt it's usually smaller, and in an alloy it also counts how the atoms share the space.", "Our own script averages the atoms' charges, and gives any maximum of the density on a bond between two like atoms of a non-metal or metalloid to those atoms.", "The remaining notes are on the crystal's structure and ground state.", "In a crystal of molecules, the gap in r²SCAN+rVV10 was typically 35 to 45% narrower than by G₀W₀ in our tests."], "values": {"mean_charges_e": {"C": 0.05, "H": 0.02, "N": -1.31}, "charges_of_unlike_sites_e": {"C1": 0.94, "C2": 0.01, "C3": 0.03, "C4": 0.14, "C5": 0.0, "C6": -0.06, "C7": -0.04, "C8": 0.0, "C9": 0.02, "C10": 0.0, "C11": 0.01, "C12": -0.04, "C13": -0.04, "C14": -0.04, "C15": 0.01, "C16": 0.04, "C17": -0.04, "C18": 0.01, "H1": 0.01, "H2": 0.01, "H3": 0.01, "H4": 0.0, "H5": 0.0, "H6": 0.02, "H7": -0.01, "H8": 0.01, "H9": 0.08, "H10": 0.04, "H11": 0.0, "H12": 0.01, "H13": -0.01, "H14": 0.05, "H15": 0.0, "H16": 0.05, "H17": 0.01, "H18": 0.01, "H19": 0.01, "H20": 0.02, "H21": 0.01}, "mean_basin_volumes_Å3": {"C": 8.9, "H": 6.7, "N": 24.7}}, "structure": {"cell": {"a": 7.198, "b": 9.683, "c": 10.53, "alpha": 113.4, "beta": 99.17, "gamma": 94.8}, "sites": [["C", "2i", 0.0168, 0.1855, 0.3837], ["C", "2i", 0.1509, 0.6462, 0.789], ["C", "2i", 0.1696, 0.912, 0.9207], ["C", "2i", 0.188, 0.8587, 0.6783], ["C", "2i", 0.184, 0.6795, 0.9492], ["C", "2i", 0.232, 0.0315, 0.773], ["C", "2i", 0.2314, 0.0602, 0.9148], ["C", "2i", 0.2286, 0.8568, 0.0354], ["C", "2i", 0.2337, 0.798, 0.7939], ["C", "2i", 0.2481, 0.8416, 0.4335], ["C", "2i", 0.2391, 0.6928, 0.3013], ["C", "2i", 0.2723, 0.1498, 0.7343], ["C", "2i", 0.2747, 0.2082, 0.0188], ["C", "2i", 0.3128, 0.2987, 0.8395], ["C", "2i", 0.2995, 0.6299, 0.5003], ["C", "2i", 0.3061, 0.8035, 0.563], ["C", "2i", 0.3148, 0.3277, 0.9801], ["C", "2i", 0.3517, 0.5941, 0.3572], ["H", "2i", 0.0125, 0.8914, 0.8936], ["H", "2i", -0.0017, 0.6194, 0.7417], ["H", "2i", 0.0593, 0.6303, 0.973], ["H", "2i", 0.1111, 0.8827, 0.4312], ["H", "2i", 0.0908, 0.6364, 0.2553], ["H", "2i", 0.1511, 0.8957, 0.1211], ["H", "2i", 0.1544, 0.5723, 0.4849], ["H", "2i", 0.2164, 0.5504, 0.7283], ["H", "2i", 0.2728, 0.1298, 0.6255], ["H", "2i", 0.2765, 0.2308, 0.1286], ["H", "2i", 0.3039, 0.6287, 0.9781], ["H", "2i", 0.296, 0.7138, 0.2195], ["H", "2i", 0.3182, 0.4725, 0.2872], ["H", "2i", 0.344, 0.3926, 0.8107], ["H", "2i", 0.3528, 0.9323, 0.4371], ["H", "2i", 0.3471, 0.4442, 0.0602], ["H", "2i", 0.381, 0.8937, 0.0818], ["H", "2i", 0.3902, 0.8134, 0.8207], ["H", "2i", 0.3949, 0.5936, 0.5683], ["H", "2i", 0.4535, 0.8578, 0.6164], ["H", "2i", 0.5051, 0.6304, 0.3739], ["N", "2i", 0.1792, 0.2221, 0.4288]], "relaxed_in": "r²SCAN+rVV10", "starting_structure": "a measured one from the Crystallography Open Database"}, "ground_state": {"method": "r²SCAN+rVV10", "program": "our DFT code", "energy_above_hull_meV_per_atom": 136, "magnetic_order": "none"}, "notes_on_the_results": {"notes": ["The remaining notes are on the crystal's structure and ground state.", "Its volume ends 8% smaller than in the measured structure from which it began. The calculation leaves out thermal and zero-point expansion."]}, "run_times": {"this_property": ["Our DFT code, r²SCAN+rVV10 single point with Bader charges (80 atoms, 80 k-points): 53 s on 16 vCPUs (AMD EPYC)."]}}